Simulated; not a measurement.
{"formula": "LiFeV(PO4)2F2", "space_group": "P1", "property": "Bader charges", "method": {"name": "r²SCAN+U (U = 2.5 eV on Fe and 1 eV on V), with Bader's analysis of the density", "program": "our DFT code", "known_error": "In our tests on over 100 crystals, our DFT code's and VASP's mean charges of an element differed by 0.01 e in the median, and by about 0.3 e at most, in perchlorates, where our DFT code's match a calculation with all the electrons."}, "notes": ["Sites are numbered by element in the order of the structure's list, and are given only where an element's atoms differ by 0.05 e or more.", "A Bader charge is not an oxidation state: in a salt it's usually smaller, and in an alloy it also counts how the atoms share the space.", "Our own script averages the atoms' charges, and gives any maximum of the density on a bond between two like atoms of a non-metal or metalloid to those atoms.", "The remaining notes are on the crystal's structure and ground state.", "In our tests on oxides, the gap in r²SCAN with a U missed measured ones by 0.5 eV on average, and was about as often too wide as too narrow.", "r²SCAN+U can choose the wrong magnetic order, or give one to a crystal that really has none."], "structure": {"cell": {"a": 5.074, "b": 5.281, "c": 7.264, "alpha": 109.86, "beta": 105.86, "gamma": 97.04}, "sites": [["Li", "1a", 0, 0, 0], ["Fe", "1a", 0.5783, 0.9355, 0.3328], ["V", "1a", 0.0698, 0.4336, 0.8225], ["P", "1a", 0.5047, 0.5578, 0.5857], ["P", "1a", 0.6329, 0.3156, 0.0688], ["O", "1a", 0.3115, 0.2289, 0.9531], ["O", "1a", 0.3356, 0.5642, 0.7392], ["O", "1a", 0.4265, 0.2652, 0.4234], ["O", "1a", 0.4284, 0.77, 0.4973], ["O", "1a", 0.7248, 0.1032, 0.1576], ["O", "1a", 0.7245, 0.6123, 0.2253], ["O", "1a", 0.7936, 0.2883, 0.9092], ["O", "1a", 0.8181, 0.6491, 0.7278], ["F", "1a", 0.2067, 0.7573, 0.0845], ["F", "1a", 0.934, 0.121, 0.5693]], "relaxed_in": "r²SCAN+U (U = 2.5 eV on Fe and 1 eV on V)", "starting_structure": "a calculated one from the Materials Project"}, "values": {"mean_charges_e": {"Li": 0.92, "Fe": 2.1, "V": 2.34, "P": 3.89, "O": -1.46, "F": -0.73}, "charges_of_unlike_sites_e": {"O1": -1.49, "O2": -1.32, "O3": -1.5, "O4": -1.47, "O5": -1.52, "O6": -1.49, "O7": -1.43, "O8": -1.47, "F1": -0.76, "F2": -0.7}, "mean_basin_volumes_Å3": {"Li": 3.1, "Fe": 7.4, "V": 6.7, "P": 2.8, "O": 15.2, "F": 13.2}}, "ground_state": {"method": "r²SCAN+U", "program": "our DFT code", "energy_above_hull_meV_per_atom": 3, "magnetic_order": "antiferromagnetic"}, "run_times": {"this_property": ["Our DFT code, r²SCAN+U single point with Bader charges (30 atoms, 135 k-points, spin-polarised): 2.1 min on 16 vCPUs (Intel Xeon)."]}}